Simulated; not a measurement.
{"formula": "C6H12CaMnO12", "space_group": "C2/c", "property": "magnetic ground state among collinear orders", "method": {"name": "r²SCAN+U+rVV10 (U = 1.7 eV on Mn)", "program": "dft", "known_error": "On oxides and halides with a U in our tests, it told rightly whether a magnet has a net moment or is an antiferromagnet in 158 of 184, missed measured ordered moments by 0.3 μB on average, and gave an order to 10 of 11 that really have none. Its competing phases and elements may have used any of our builds. Put on one zero, their energies agreed within 0.13 meV per atom in nine of ten, but about one magnetic run in fifty ended in another state."}, "notes": ["The moments are spins alone, and a site's is that within a sphere whose radius is about 0.4 of its atom's shortest bond.", "In our tests on oxides of divalent Mn or Ni, the gap in r²SCAN with a U was mostly too narrow, by up to 1.8 eV."], "caution": "Some of these results are doubtful; see the notes after them.", "structure": {"cell": {"a": 13.504, "b": 7.529, "c": 13.165, "beta": 119.27}, "sites": [["Ca", "4e", 0, 0.117, 0.25], ["Mn", "4c", 0.25, 0.25, 0], ["H", "8f", 0.0344, 0.1983, 0.9738], ["H", "8f", 0.0952, 0.3055, 0.0904], ["H", "8f", 0.119, 0.3872, 0.6246], ["H", "8f", 0.1482, 0.3231, 0.445], ["H", "8f", 0.1647, 0.1406, 0.5087], ["H", "8f", 0.2542, 0.3399, 0.7442], ["C", "8f", 0.1248, 0.175, 0.7348], ["C", "8f", 0.1559, 0.4912, 0.2869], ["C", "8f", 0.1639, 0.3553, 0.717], ["O", "8f", 0.0702, 0.0771, 0.6478], ["O", "8f", 0.1088, 0.2155, 0.4478], ["O", "8f", 0.0992, 0.2763, 0.0201], ["O", "8f", 0.1089, 0.3516, 0.2323], ["O", "8f", 0.1484, 0.1224, 0.8361], ["O", "8f", 0.1993, 0.4943, 0.8965]], "relaxed_in": "r²SCAN+U+rVV10 (U = 1.7 eV on Mn)", "starting_structure": "a measured one from the Crystallography Open Database"}, "values": {"magnetic_order": "ferromagnetic", "kind_of_order_is_decided_in_this_method": false, "net_moment_μB_per_formula_unit": 5.0, "magnetisation_T": 0.2, "site_moments_μB": {"Mn": 4.26}, "list_of_orders": [{"order": "spins opposed in all of the Mn–Mn pairs at 6.74 Å, none at 7.53 Å and all at 7.58 Å", "energy_meV_per_magnetic_atom": -0.1}, {"order": "spins opposed in all of the Mn–Mn pairs at 6.74 Å, all at 7.53 Å and half at 7.58 Å", "energy_meV_per_magnetic_atom": -0.1}, {"order": "spins opposed in all of the Mn–Mn pairs at 6.74 Å, none at 7.53 Å and none at 7.58 Å", "energy_meV_per_magnetic_atom": 0.0}, {"order": "spins opposed in half of the Mn–Mn pairs at 6.74 Å, none at 7.53 Å and half at 7.58 Å", "energy_meV_per_magnetic_atom": 0.0}, {"order": "parallel spins", "energy_meV_per_magnetic_atom": 0}]}, "ground_state": {"method": "r²SCAN+U+rVV10", "program": "dft", "energy_above_hull_meV_per_atom": 71}, "notes_on_the_results": {"notes": ["By their coarse meshes of k-points, the list's energies can be several meV off.", "The lowest orders that were compared lie within 1 meV per magnetic atom of each other, so in this method the crystal would order only below about 10 K, if at all, unless other pairs of spins couple more strongly.", "The magnetic order is undecided, since the lowest states are too close to rank with confidence. One of them has opposed spins and no net moment, and the values are for another.", "No state is clearly lower than this one, of those found from eight collinear starts. The list's distances and energies, per Mn, are from rougher runs with fewer k-points, on the structure relaxed from parallel spins. With the full k-points, and relaxed only where that promised a gain, the best other state lies 0.1 meV per Mn lower. That is so slight that parallel spins are shown by convention. The gap depends on the order: in r²SCAN+U+rVV10 and on the same k-points, another state, with opposed spins and no net moment, has a gap that is 0.05 eV wider. The list leaves out further states, from 0.0 up."]}}